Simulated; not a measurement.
{"formula": "La12AlSi5", "space_group": "Immm", "property": "relaxed structure and formation energy", "method": {"name": "r²SCAN", "program": "dft", "known_error": "On alloys and other crystals with few anions or none in our tests, it missed measured formation enthalpies by 0.05 eV per atom and volumes by 1.5% on average. Its competing phases and elements may have used any of our builds. Put on one zero, their energies agreed within 0.13 meV per atom in nine of ten, but about one magnetic run in fifty ended in another state."}, "notes": ["A learned potential took the relaxation's first steps, and DFT finished it. No distortion of lower symmetry was looked for, except any that an order of spins or orbitals brings, so the crystal may be unstable against one.", "The hull is built from a list of measured and predicted phases of these elements, in the same method. Most of those were relaxed by a learned potential and then loosely by DFT, which in a few left the potential's cell as it was.", "The states at the Fermi level are averaged over about 0.1 eV.", "A label such as La1 counts that element's sites, in the structure's order.", "The formation energy is relative to double hcp La, fcc Al and diamond Si.", "Our list of phases has no other structure of this formula, so none was compared."], "structure": {"cell": {"a": 9.932, "b": 10.327, "c": 10.666}, "sites": [["La", "8l", 0, 0.1983, 0.2607], ["La", "8m", 0.289, 0, 0.178], ["La", "8n", 0.2358, 0.3225, 0], ["Al", "2a", 0, 0, 0], ["Si", "2c", 0.5, 0.5, 0], ["Si", "4h", 0, 0.3806, 0.5], ["Si", "4j", 0.5, 0, 0.3887]], "relaxed_in": "r²SCAN", "before_relaxation": {"source": "a calculated one from the Alexandria database", "space_group": "Immm", "cell": {"a": 9.927, "b": 10.261, "c": 10.595}, "sites": [["La", "8l", 0, 0.1987, 0.2592], ["La", "8m", 0.2895, 0, 0.1777], ["La", "8n", 0.2343, 0.3217, 0], ["Al", "2a", 0, 0, 0], ["Si", "2c", 0.5, 0.5, 0], ["Si", "4h", 0, 0.3786, 0.5], ["Si", "4j", 0.5, 0, 0.3877]]}}, "values": {"formation_energy_eV_per_atom": -0.525, "energy_above_hull_meV_per_atom": 34, "cohesive_energy_eV_per_atom": 4.64, "band_gap_eV": 0.0, "states_at_fermi_level_per_eV_per_atom": 0.78, "unenhanced_sommerfeld_coefficient_mJ_per_K2_per_mol_of_atoms": 1.84, "density_g_per_cm3": 5.57, "volume_Å3_per_atom": 30.39, "magnetic_order": "none", "dimensions_of_bonding": 3, "is_polar": false, "nearest_neighbours_Å": {"Si–Si": 2.37, "La–Si": 3.07, "La–Al": 3.44}, "neighbours": {"La1": "3 Si (1 at 3.17, 1 at 3.27 and 1 at 3.50 Å), 1 Al at 3.45 Å and 8 La at 3.63 to 3.85 Å", "La2": "3 Si (1 at 3.07 and 2 at 3.08 Å), 1 Al at 3.44 Å and 9 La at 3.63 to 3.90 Å", "La3": "4 Si (3 at 3.20 and 1 at 3.36 Å), 9 La at 3.67 to 3.90 Å and 1 Al at 4.07 Å", "Al": "12 La (4 at 3.44, 4 at 3.45 and 4 at 4.07 Å) [distorted icosahedron]", "Si1": "8 La (4 at 3.20 and 4 at 3.27 Å) [cube]", "Si2 and Si3": "1 Si at 2.37 to 2.47 Å and 8 La at 3.07 to 3.50 Å"}, "lowest_mixture_of_other_formulas": [{"formula": "La5Si3", "space_group": "I4/mcm", "share_of_atoms": 0.741, "formation_energy_eV_per_atom": -0.676, "structure_is_from": "the Materials Project"}, {"formula": "La3Al", "space_group": "P6_3/mmc", "share_of_atoms": 0.222, "formation_energy_eV_per_atom": -0.259, "structure_is_from": "the Materials Project"}, {"formula": "La", "share_of_atoms": 0.037}], "energy_above_that_mixture_meV_per_atom": 34}, "notes_on_the_results": {"notes": ["The relaxed crystal is itself among the listed phases, one from Alexandria.", "No lower state came from starting with parallel or opposed spins. The first, coarse run had moments, which died in the relaxation."]}, "run_times": {"relaxation_and_ground_state": ["The learned potential PET-MAD, first guess at the structure, which DFT may not use (18 atoms): 10 s on 4 vCPUs (Intel Xeon).", "r²SCAN single point (18 atoms, 16 k-points, spin-polarised): 44 s on 4 vCPUs (AMD EPYC).", "r²SCAN single point, 10 runs (18 atoms): from 11 s (96 k-points, light settings) to 58 s (96 k-points, spin-polarised, light settings) on 16 vCPUs (AMD EPYC), summing to 5.5 min.", "r²SCAN relaxation, 2 runs (18 atoms, 72 k-points, spin-polarised, 7 steps): 69 to 91 s each on 16 vCPUs (AMD EPYC).", "r²SCAN single point with band energies (18 atoms, 96 k-points, bands at 107 k-points): 45 s on 16 vCPUs (AMD EPYC).", "Together these used 2.4 vCPU-hours."]}}